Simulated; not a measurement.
{"formula": "Be2Sn2AsP3", "space_group": "C2", "property": "electric field gradients and quadrupole couplings", "method": {"name": "r²SCAN", "program": "dft", "known_error": "In our tests on 74 crystals, 83 quadrupole couplings of various elements lay typically 10% from the measured ones, and within 25% four times in five, though small ones can be far off."}, "notes": ["The gradients are for atoms at rest. Vzz is the tensor's principal value of largest size. A coupling is the size of eQVzz/h, for the isotope's tabulated quadrupole moment Q (Stone, IAEA, INDC(NDS)-0833, 2021). A site's number counts its element's sites in the structure's order.", "Spin–orbit coupling is left out, which can move the gradients at and beside Sn. In our tests it moved some heavy elements' by next to nothing, and Bi's in Bi₂Se₃ by over half."], "caution": "Some of these results are doubtful; see the notes after them.", "structure": {"cell": {"a": 12.241, "b": 5.459, "c": 5.458, "beta": 116.31}, "sites": [["Be", "4c", 0.1285, 0, 0.3872], ["Sn", "4c", 0.1259, 0.5118, 0.872], ["As", "2a", 0, 0.2, 0], ["P", "2b", 0, 0.808, 0.5], ["P", "4c", 0.2499, 0.2561, 0.7005]], "relaxed_in": "r²SCAN", "starting_structure": "a calculated one from the Open Quantum Materials Database"}, "values": {"sites": {"Be": {"Vzz_1e21_V_per_m2": 0.108, "asymmetry": 0.65, "isotope": "9Be", "quadrupole_coupling_size_MHz": 0.138, "highest_NQR_line_MHz": 0.074}, "Sn": {"Vzz_1e21_V_per_m2": 1.44, "asymmetry": 0.83}, "As": {"Vzz_1e21_V_per_m2": -20.3, "asymmetry": 0.39, "Vzz_axis": "at 29° to its shortest bond (to Be)", "isotope": "75As", "quadrupole_coupling_size_MHz": 153, "highest_NQR_line_MHz": 78.4}, "P1": {"Vzz_1e21_V_per_m2": -8.03, "asymmetry": 0.52}, "P2": {"Vzz_1e21_V_per_m2": -8.11, "asymmetry": 0.48}}}, "ground_state": {"method": "r²SCAN", "program": "dft", "energy_above_hull_meV_per_atom": 6, "magnetic_order": "none"}, "notes_on_the_results": {"notes": ["By Löwdin's projections, As's p orbital along the axis of Vzz holds 1.33 electrons, and the two across it 1.12 each on average. These counts move charge from anions to cations, so they compare only between sites with like neighbours, and to about 0.03 electron. They can explain a change of tens of percent in a gradient, but no smaller one.", "Where the asymmetry is near 1, Vzz's sign and axis say little.", "The remaining notes are on the crystal's structure and ground state.", "At its size, the gap in r²SCAN is typically 20 to 40% too narrow, by our tests, and can be under half the real one."]}, "run_times": {"this_property": ["r²SCAN single point with electric field gradients (8 atoms, 245 k-points): 7 s on 4 vCPUs (AMD EPYC).", "r²SCAN single point (8 atoms, 245 k-points): 16 s on 4 vCPUs (AMD EPYC).", "Together these used 92 vCPU-seconds."]}}